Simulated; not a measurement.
{"formula": "NaTl2NpCl6", "space_group": "C2/m", "property": "Mössbauer parameters", "of": {"nucleus": "237Np"}, "method": {"name": "r²SCAN", "program": "dft", "known_error": "In our tests its isomer shifts missed 6 measured ones by 6 mm/s on average, of a range of 92."}, "notes": ["The parameters are for atoms at rest. They are calculated with harder PAW data than usual. Velocities are for the γ ray of 59.54 keV. They are calculated without the U, on the structure and in the magnetic order that r²SCAN+U gave. The coupling is eQVzz, for the ground level's tabulated quadrupole moment Q of +3886 mb (Stone, IAEA, INDC(NDS)-0833, 2021).", "The isomer shift is against NpAl₂, from the density at the nucleus by a straight line that is fitted to the measured shifts of 6 sites. So few sites, of which only one is in a metal, make the known error itself unsure. The one of Np(VI) was missed by 16 mm/s when it was left out of the fit. We haven't compared this nucleus's calculated couplings with measured ones.", "Spin–orbit coupling is left out, which can move the gradients at and beside Tl and Np. In our tests it moved some heavy elements' by next to nothing, and Bi's in Bi₂Se₃ by over half.", "The gradients are those of the magnetic state, whose order, uneven filling of the orbitals or slight distortion can give a site a gradient or an asymmetry that the structure's symmetry forbids.", "The remaining notes are on the crystal's structure and ground state.", "The ground state's moments on neptunium are the spins alone, without the orbital moments that spin–orbit coupling brings. The real moments on neptunium, and their order, may be quite different, or they may vanish.", "With spin–orbit coupling a gap in r²SCAN+U is usually too narrow, so it needn't be nearer the real one than the gap without.", "r²SCAN+U can choose the wrong magnetic order, or give one to a crystal that really has none."], "caution": "The crystal's structure or ground state is in some doubt; see the notes after the results.", "structure": {"cell": {"a": 12.957, "b": 7.486, "c": 7.683, "beta": 125.15}, "sites": [["Na", "2a", 0, 0, 0], ["Tl", "4i", 0.2566, 0, 0.7821], ["Np", "2d", 0, 0.5, 0.5], ["Cl", "4i", 0.2507, 0, 0.3515], ["Cl", "8j", 0.0608, 0.2502, 0.808]], "relaxed_in": "r²SCAN+U (U = 1 eV on Np)", "starting_structure": "a calculated one from the Alexandria database"}, "values": {"sites": {"Np": {"isomer_shift_mm_per_s": 29, "quadrupole_coupling_mm_per_s": null}}}, "ground_state": {"method": "r²SCAN+U", "program": "dft", "energy_above_hull_meV_per_atom": 38, "magnetic_order": "ferromagnetic", "kind_of_order_is_decided_in_this_method": false}, "notes_on_the_results": {"notes": ["At Np the calculation gives a quadrupole coupling eQVzz of −29.81 mm/s, from Vzz = −15.2 at 48° to its shortest bond (to Cl) and η = 0.55, with Vzz in 10²¹ V/m².", "No quadrupole coupling is given as a value, since the f shell may be partly filled, and this calculation can't be relied on for which of its orbitals are filled.", "No hyperfine field is given, since at Np it usually comes mostly from the 5f electrons' orbital moment, which needs spin–orbit coupling.", "The remaining notes are on the crystal's structure and ground state.", "The magnetic order is undecided, since the lowest states are too close to rank with confidence. The spins lie 7.5 Å or more apart and hardly couple, so they would be paramagnetic at all but the lowest temperatures.", "The electrons with a U may settle in several states, and this is the lowest that a search found in this cell."]}, "run_times": {"this_property": ["r²SCAN single point (10 atoms, 3×3×3 k-mesh, spin-polarised): 30 s on 4 vCPUs (Intel Xeon).", "r²SCAN single point (10 atoms, 5×5×5 k-mesh, spin-polarised): 27 s on 16 vCPUs (Intel Xeon).", "r²SCAN single point with electric field gradients (10 atoms, 5×5×5 k-mesh, spin-polarised, 800 eV cutoff): 52 s on 16 vCPUs (Intel Xeon).", "Together these used 23 vCPU-minutes."]}}